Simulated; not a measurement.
{"formula": "BaPd2GaAl2", "space_group": "Cmcm", "property": "orbital make-up of the electronic states", "method": {"name": "r²SCAN, with Löwdin's projections of the states", "program": "our DFT code", "known_error": "In our tests on 61 crystals, our DFT code and VASP agreed within 0.05 eV on a centre and 1 point on a share nine times in ten, but another choice of orbitals often changes a share by 10 to 60% of itself, and typically moves a centre by 0.1 eV, or by 0.3 for an early metal's d and 0.7 for a metal's p."}, "notes": ["Our DFT code projects the states on free atoms' orbitals, made orthogonal by Löwdin's method, and our own script averages over energy, so counts and shares are approximate.", "A shell's centre is the mean energy of the middle 80% of its filled states, over all its element's atoms, and its marks are the means around their 10% and 90% points. Its count includes its share of the bonds, so a formally empty shell has one too.", "Energies are from the Fermi level, and states are counted down to −12 eV, or −17 for Ba 5p, Ga 4s, Ga 4p and Al 3p. A shell may have gaps between its marks, so its centre is a mean and needn't be a level. Weight in a distant band can pull a mark far out, and the centre too.", "Densities of states are of both spins, and are converged to about 5%, except beside narrow peaks and in dips. Those at the Fermi level are averaged over about 0.1 eV, so beside a steep edge they take in its tail.", "The rest of the states lies in shells that aren't named, such as most elements' outer s, or in no orbital, as between the atoms. Most metals' empty p shells aren't projected on, so their neighbours' counts and shares take in part of that weight.", "The empty d shell of Ba is projected on for the shares, and not for the counts.", "The d shell of Ba is wide enough to take in part of the neighbours' states, so its weight at the Fermi level can be too high.", "These states are calculated without spin–orbit coupling, which would split Ba 5p."], "structure": {"cell": {"a": 10.973, "b": 7.974, "c": 5.545}, "sites": [["Ba", "4c", 0, 0.1541, 0.25], ["Pd", "8e", 0.3031, 0, 0], ["Ga", "4c", 0, 0.5878, 0.25], ["Al", "8g", 0.2017, 0.7747, 0.25]], "relaxed_in": "r²SCAN", "starting_structure": "a calculated one from the Open Quantum Materials Database"}, "values": {"filled_shells": {"Ba 5p": {"electrons_per_atom": 5.9, "centre_eV": -13.75, "lower_mark_eV": -14.2, "upper_mark_eV": -12.7}, "Pd 4d": {"electrons_per_atom": 9.3, "centre_eV": -3.72, "lower_mark_eV": -5.3, "upper_mark_eV": -2.2}, "Ga 4s": {"electrons_per_atom": 1.1, "centre_eV": -6.78, "lower_mark_eV": -8.8, "upper_mark_eV": -2.1}, "Ga 4p": {"electrons_per_atom": 2.4, "centre_eV": -2.96, "lower_mark_eV": -7.2, "upper_mark_eV": -0.5}, "Al 3p": {"electrons_per_atom": 2.3, "centre_eV": -2.95, "lower_mark_eV": -7.2, "upper_mark_eV": -0.4}}, "states_at_the_fermi_level_per_eV_per_atom": 0.43, "mean_states_per_eV_per_atom_in_ranges_from_the_fermi_level": {"−1.5 to 0 eV": 0.45, "−0.3 to 0 eV": 0.44, "0 to 0.3 eV": 0.4, "0 to 1.5 eV": 0.33}, "shares_at_the_fermi_level_percent": {"Al 3p": 37, "Ba 5d": 21, "Pd 4d": 18, "Ga 4p": 13, "Ga 4s": 1, "the rest": 9}, "states_at_the_fermi_level_per_eV_per_atom_of_its_element": {"Ba 5d": 0.55, "Pd 4d": 0.23, "Ga 4s": 0.033, "Ga 4p": 0.33, "Al 3p": 0.48}}, "ground_state": {"method": "r²SCAN", "program": "our DFT code", "energy_above_hull_meV_per_atom": 66, "magnetic_order": "none"}, "notes_on_the_results": {"notes": ["Within 1.5 eV of the Fermi level the density of states, per eV and atom and averaged over about 0.1 eV, is highest (0.53) at −1.00 eV. It stays above half of that from −1.88 to +0.78 eV, which reaches beyond those 1.5 eV. Within 1.5 eV of the Fermi level it is lowest (0.25) at +0.85 eV."]}, "run_times": {"this_property": ["Our DFT code, r²SCAN single point with density of states, 2 runs (12 atoms, 252 k-points, 1,200-point k-mesh for the density of states): 32 s each on 16 vCPUs (AMD EPYC).", "Of these, the runs added for the analysis of the shells (methods run: r²SCAN) used 8.5 vCPU-minutes.", "Of these, the runs added for the analysis of the Fermi level (methods run: r²SCAN) used 8.5 vCPU-minutes.", "A calculation may also rest on runs that weren't added for it."]}}